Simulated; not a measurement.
{"formula": "Li6MnFe(CO3)2(PO4)2", "space_group": "Pm", "property": "orbital make-up of the electronic states", "method": {"name": "r²SCAN+U (U = 1.7 eV on Mn and 2.5 eV on Fe), with Löwdin's projections of the states", "program": "our DFT code", "known_error": "In our tests on eleven compounds of Cr to Ni, VASP's U, which acts on other orbitals than our DFT code's, gave the d states 1 to 9 points more of the valence edge, in one made the lowest empty state another band's, and moved the d states' centre up by up to 0.4 eV and the anion's p down by up to 0.6 in the five where those were compared, while another choice of orbitals often changes a share by 10 to 60% of itself."}, "notes": ["Our DFT code projects the states on free atoms' orbitals, made orthogonal by Löwdin's method, and our own script averages over energy, so counts and shares are approximate.", "A shell's centre is the mean energy of the middle 80% of its filled states, over all its element's atoms, and its marks are the means around their 10% and 90% points. Its count includes its share of the bonds, so a formally empty shell has one too.", "What a shell has below the lowest energy that is counted, as in the 2s bands of N, O and F, is left out, so its count can be short.", "Energies are from the valence-band top, and states are counted down to −12 eV. A shell may have gaps between its marks, so its centre is a mean and needn't be a level. Weight in a distant band can pull a mark far out, and the centre too.", "The U lowers the filled states of the shell that it acts on and raises the empty ones, so these figures depend on its size.", "The shares of the highest filled and the lowest empty state are means over any states that are degenerate with them. Those within 0.3 eV can differ, since a flatter band nearby can outweigh that state.", "The rest of the states lies in shells that aren't named, such as most elements' outer s, or in no orbital, as between the atoms. Most metals' empty p shells aren't projected on, so their neighbours' counts and shares take in part of that weight.", "The remaining notes are on the crystal's structure and ground state.", "In our tests on oxides, the gap in r²SCAN with a U missed measured ones by 0.5 eV on average, and was about as often too wide as too narrow.", "r²SCAN+U can choose the wrong magnetic order, or give one to a crystal that really has none."], "caution": "The crystal's structure or ground state is in some doubt; see the notes after the results.", "values": {"filled_shells": {"Mn 3d": {"electrons_per_atom": 5.2, "centre_eV": -2.42, "lower_mark_eV": -5.3, "upper_mark_eV": -0.4}, "Fe 3d": {"electrons_per_atom": 6.2, "centre_eV": -3.11, "lower_mark_eV": -6.1, "upper_mark_eV": -0.2}, "C 2p": {"electrons_per_atom": 1.4, "centre_eV": -7.18, "lower_mark_eV": -7.7, "upper_mark_eV": -6.3}, "P 3p": {"electrons_per_atom": 1.1, "centre_eV": -6.78, "lower_mark_eV": -7.7, "upper_mark_eV": -4.5}, "O 2p": {"electrons_per_atom": 5.0, "centre_eV": -4.48, "lower_mark_eV": -8.0, "upper_mark_eV": -2.1}}, "shares_within_0.3_eV_of_the_valence_band_top_percent": {"Fe 3d": 46, "Mn 3d": 28, "O 2p": 22, "the rest": 3}, "shares_within_0.3_eV_of_the_conduction_band_bottom_percent": {"Fe 3d": 93, "O 2p": 3, "C 2p": 1, "the rest": 3}, "shares_of_the_highest_filled_state_percent": {"Fe 3d": 92, "O 2p": 6, "the rest": 2}, "shares_of_the_lowest_empty_state_percent": {"Fe 3d": 93, "O 2p": 3, "C 2p": 1, "the rest": 2}}, "structure": {"cell": {"a": 4.949, "b": 6.4, "c": 8.529, "beta": 96.95}, "sites": [["Li", "1a", 0, 0, 0], ["Li", "1b", 0.3876, 0.5, 0.2062], ["Li", "2c", 0.4664, 0.2354, 0.8325], ["Li", "2c", 0.9229, 0.2702, 0.3712], ["Mn", "1a", 0.4159, 0, 0.4406], ["Fe", "1b", 0.9813, 0.5, 0.7695], ["C", "1a", 0.5346, 0, 0.1388], ["C", "1b", 0.8565, 0.5, 0.0623], ["P", "1a", 0.9286, 0, 0.6958], ["P", "1b", 0.4563, 0.5, 0.509], ["O", "1a", 0.0186, 0, 0.5314], ["O", "1a", 0.2853, 0, 0.1627], ["O", "1a", 0.6048, 0, 0.9982], ["O", "1a", 0.6137, 0, 0.6798], ["O", "1a", 0.7192, 0, 0.2606], ["O", "1b", 0.1066, 0.5, 0.039], ["O", "1b", 0.3603, 0.5, 0.6719], ["O", "1b", 0.6749, 0.5, 0.9389], ["O", "1b", 0.7721, 0.5, 0.5283], ["O", "1b", 0.784, 0.5, 0.2021], ["O", "2c", 0.0405, 0.1881, 0.798], ["O", "2c", 0.345, 0.3139, 0.4049]], "relaxed_in": "r²SCAN+U (U = 1.7 eV on Mn and 2.5 eV on Fe)", "starting_structure": "a calculated one from the Materials Project"}, "ground_state": {"method": "r²SCAN+U", "program": "our DFT code", "energy_above_hull_meV_per_atom": 57, "magnetic_order": "antiferromagnetic"}, "notes_on_the_results": {"notes": ["The remaining notes are on the crystal's structure and ground state.", "The electrons with a U may settle in several states, and this is the lowest that a search found in this cell."]}, "run_times": {"this_property": ["Our DFT code, r²SCAN+U single point with density of states (52 atoms, 48 k-points, 7×7×7 k-mesh for the density of states, spin-polarised): 9.4 min on 16 vCPUs (Intel Xeon)."]}}